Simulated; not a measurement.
{"formula": "Ba2GaSnS5", "space_group": "Cmc2_1", "property": "plasma frequency and Fermi velocity", "method": {"name": "r²SCAN+rVV10", "program": "The DFT code and BoltzTraP2 26.3.1", "known_error": "In our tests on 28 metals, its plasma frequencies missed the measured ones by 13% in the median and were mostly too high, most of all in the magnets Fe and FeSn, at 1.7 and 2.6 times the measured."}, "notes": ["BoltzTraP2 interpolated the bands from 234 irreducible k-points. The sums over the Fermi surface are at 300 K, without spin–orbit coupling. The plasma frequency is Drude's, unscreened. All electrons are taken to have one mean free path λ, which isn't calculated. Correlations that make electrons heavier are left out."], "structure": {"cell": {"a": 4.093, "b": 18.176, "c": 12.395}, "sites": [["Ba", "4a", 0, 0.1146, 0], ["Ba", "4a", 0, 0.1261, 0.374], ["Ga", "4a", 0, 0.4374, 0.2454], ["Sn", "4a", 0, 0.214, 0.6607], ["S", "4a", 0, 0.0472, 0.6485], ["S", "4a", 0, 0.288, 0.0226], ["S", "4a", 0, 0.3149, 0.3052], ["S", "4a", 0, 0.3507, 0.6847], ["S", "4a", 0, 0.4987, 0.4018]], "relaxed_in": "r²SCAN+rVV10", "starting_structure": "a calculated one from the Alexandria database"}, "values": {"plasma_frequency_eV": 1.55, "rms_fermi_velocity_1e5_m_per_s": 2.7, "resistivity_times_mean_free_path_1e-16_ohm_m2": 61.1, "lowest_plasma_frequency_eV": 1.13, "highest_plasma_frequency_eV": 1.99, "resistivity_times_mean_free_path_along_best_axis_1e-16_ohm_m2": 47.0, "resistivity_times_mean_free_path_along_worst_axis_1e-16_ohm_m2": 86.6}, "ground_state": {"method": "r²SCAN+rVV10", "program": "dft", "energy_above_hull_meV_per_atom": 65, "magnetic_order": "none"}, "notes_on_the_results": {"notes": ["The plasma frequency is 1.99 eV along a, 1.39 along c and 1.13 along b, with a root mean square of 1.55. On their own k-mesh, these sums have 0.32 states per eV and atom at the Fermi level.", "The resistivity times λ is 47.0 × 10⁻¹⁶ Ω m² along a, 61.4 along c and 86.6 along b, with a harmonic mean of 61.1."]}, "run_times": {"this_property": ["r²SCAN+rVV10 single point with band energies, 5 runs (18 atoms, 120 k-points): from 23 s (bands at 48 k-points) to 71 s (bands at 320 k-points) on 16 vCPUs (AMD EPYC), summing to 4.0 min.", "BoltzTraP2, band interpolation and Boltzmann transport, 3 runs (18 atoms, 3 bands): from 2 s (234 irreducible k-points) to 3 s (102 irreducible k-points) on 4 vCPUs (Intel Xeon), summing to 8 s.", "Together these used 65 vCPU-minutes."]}}